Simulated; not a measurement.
{"formula": "PtZn4", "space_group": "I4/m", "property": "Bader charges", "method": {"name": "r²SCAN, with Bader's analysis of the density", "program": "our DFT code", "known_error": "In our tests on over 100 crystals, our DFT code's and VASP's mean charges of an element differed by 0.01 e in the median, and by about 0.3 e at most, in perchlorates, where our DFT code's match a calculation with all the electrons."}, "notes": ["A Bader charge is not an oxidation state: in a salt it's usually smaller, and in an alloy it also counts how the atoms share the space.", "Our own script averages the atoms' charges, and gives any maximum of the density on a bond between two like atoms of a non-metal or metalloid to those atoms.", "Electrons between the atoms, as in an electride, count as an atom's unless the density has a maximum there.", "The values leave out spin–orbit coupling."], "structure": {"cell": {"a": 6.088, "c": 3.769}, "sites": [["Pt", "2a", 0, 0, 0], ["Zn", "8h", 0.2016, 0.398, 0]], "relaxed_in": "r²SCAN", "starting_structure": "a calculated one from the Alexandria database"}, "values": {"mean_charges_e": {"Pt": -1.12, "Zn": 0.28}, "mean_basin_volumes_Å3": {"Pt": 20.3, "Zn": 12.4}}, "ground_state": {"method": "r²SCAN", "program": "our DFT code", "energy_above_hull_meV_per_atom": 25, "magnetic_order": "none"}, "run_times": {"this_property": ["Our DFT code, r²SCAN single point with Bader charges (5 atoms, 1,296 k-points): 20 s on 4 vCPUs (AMD EPYC)."]}}